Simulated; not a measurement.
{"formula": "CdC2O2N2H6I2", "space_group": "P-1", "property": "spin–orbit splittings at the band edges", "method": {"name": "r²SCAN with spin–orbit coupling", "program": "dft", "known_error": "In our tests on 11 semiconductors with no atom heavier than tellurium, r²SCAN's split-off energies were typically 5% under the measured ones (in Carrier and Wei, arXiv:cond-mat/0403409), while its gaps are usually too narrow, and its spin splittings have had only one test against measurement (Sakano et al., arXiv:1205.3005)."}, "notes": ["The bands, and so the gap, were made self-consistent with spin–orbit coupling, with no atom moved.", "The crystal has an inversion, which with time reversal keeps every level twofold, so no band's spins are split.", "Coordinates of k are in the reciprocal axes of the conventional cell.", "The remaining notes are on the crystal's structure and ground state.", "The gap in r²SCAN+rVV10 is typically 20 to 30% too narrow, by our tests."], "structure": {"cell": {"a": 4.169, "b": 7.424, "c": 8.236, "alpha": 115.99, "beta": 95.72, "gamma": 95.55}, "sites": [["Cd", "1a", 0, 0, 0], ["C", "2i", 0.1669, 0.8, 0.2707], ["O", "2i", 0.0273, 0.9349, 0.2556], ["N", "2i", 0.2216, 0.7854, 0.4244], ["H", "2i", 0.1427, 0.8819, 0.5408], ["H", "2i", 0.2556, 0.6856, 0.1536], ["H", "2i", 0.3272, 0.6688, 0.4252], ["I", "2i", 0.4227, 0.6902, 0.816]], "relaxed_in": "r²SCAN+rVV10", "starting_structure": "a calculated one from the Materials Project"}, "values": {"r²SCAN_gap_without_the_coupling_eV": 3.44, "r²SCAN_gap_with_the_coupling_eV": 3.34, "valence_top_at": "zone-boundary point k = (0, 0.5, 0)", "conduction_bottom_at": "near k = (0.47, 0.46, −0.24)", "valence_spin_splitting_meV": 0, "valence_spin_splitting_coefficient_α_eV_Å": 0, "conduction_spin_splitting_meV": 0, "conduction_spin_splitting_coefficient_α_eV_Å": 0}, "ground_state": {"method": "r²SCAN+rVV10", "program": "dft", "energy_above_hull_meV_per_atom": 87, "magnetic_order": "none"}, "notes_on_the_results": {"notes": ["Without the coupling, the valence edge at the zone-boundary point k = (0, 0.5, 0) has three levels within 812 meV. With it, the second pair of levels there lies 594 meV lower than the first, and the third 974 meV lower. The closest fit to one threefold level has a split-off energy of 435 meV. That doesn't count as a value, since levels so far apart may be unrelated, and fit by chance.", "Without the coupling, the conduction edge isn't a threefold level that lies clear of the other bands, so it gets no split-off energy."]}, "run_times": {"this_property": ["r²SCAN single point (15 atoms, 48 k-points): 12 s on 4 vCPUs (AMD EPYC).", "r²SCAN single point (15 atoms, 200 k-points): 10 s on 16 vCPUs (AMD EPYC).", "r²SCAN single point with band energies, 2 runs (15 atoms, 48 k-points): 6 s (bands at 45 k-points) and 15 s (bands at 175 k-points) on 16 vCPUs (AMD EPYC).", "r²SCAN single point with band energies (15 atoms, 48 k-points, bands at 15 k-points): 11 s on 4 vCPUs (AMD EPYC).", "r²SCAN+SOC single point with band energies (15 atoms, 48 k-points, with a search for the band edges over many further k-points): 13 s on 16 vCPUs (AMD EPYC).", "Together these used 13 vCPU-minutes."]}}